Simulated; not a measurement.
{"formula": "NdMoO4Br", "space_group": "P-1", "property": "point defect", "of": {"defect": "interstitial H"}, "method": {"name": "HSE06 supercell at one k-point, with the atoms held where r²SCAN left them after a search in PBEsol, and corrected for its size", "program": "VASP 6.6.1, with our DFT code for the band gap and the permittivities, and pydefect 0.10.1 for the correction"}, "notes": ["Charges from +1 to −1 were calculated, in a supercell of 56 atoms whose images lie 10.0 Å apart. There, at one mean-value k-point, away from Γ, VASP relaxed twelve defect structures with PBEsol, and then, with r²SCAN, the best at each charge that the defect held. A relaxation stops, often at its first step in the second functional, once it is predicted to gain under 4 meV more in the first or 8 meV in the second, and that gain is counted. One that runs out of steps may have up to 50 meV left. The size correction (after Kumagai and Oba) uses a static permittivity of 8.5 to 10.4 by axis.", "Only its likeliest places were calculated, so a lower one may have been missed. Only the nearest neighbours are listed, so longer bonds may be left out.", "In such a compound of Mo, HSE06's gap may be too wide as well as too narrow, and the levels' depths err with it.", "The remaining notes are on the crystal's structure and ground state.", "Nd is calculated as trivalent, with its 4f electrons held in the core, so their moment and levels are left out. Its PAW file is pslibrary's, regenerated with an added f projector that was set by agreement with VASP.", "The gap in r²SCAN is usually too narrow, but the 4f levels that are left out, above all Pr's and Tb's, can really lie inside a wide gap, and make the real one narrower still."], "caution": "Some of these results are doubtful; see the notes after them.", "structure": {"cell": {"a": 6.975, "b": 7.435, "c": 11.295, "alpha": 106.49, "beta": 106.85, "gamma": 92.25}, "sites": [["Nd", "2i", 0.1032, 0.3577, 0.2319], ["Nd", "2i", 0.1428, 0.1256, 0.731], ["Mo", "2i", 0.2343, 0.8191, 0.1341], ["Mo", "2i", 0.2745, 0.5895, 0.6314], ["O", "2i", 0.109, 0.021, 0.1794], ["O", "2i", 0.1246, 0.6628, 0.1994], ["O", "2i", 0.1635, 0.7932, 0.6972], ["O", "2i", 0.1761, 0.7326, 0.9652], ["O", "2i", 0.1815, 0.509, 0.4612], ["O", "2i", 0.19, 0.4295, 0.7025], ["O", "2i", 0.4629, 0.3683, 0.3218], ["O", "2i", 0.4957, 0.8685, 0.2066], ["Br", "2i", 0.2449, 0.0338, 0.4827], ["Br", "2i", 0.3056, 0.288, 0.0196]], "relaxed_in": "r²SCAN", "starting_structure": "a calculated one from the Materials Project"}, "values": {"host_band_gap_eV": 3.06, "stable_charges": [1, 0], "transition_levels": [{"charges": "+1/0", "above_valence_band_eV": 1.78, "below_conduction_band_eV": 1.28}]}, "ground_state": {"method": "r²SCAN", "program": "our DFT code", "energy_above_hull_meV_per_atom": 0, "magnetic_order_without_4f_moments": "none"}, "notes_on_the_results": {"notes": ["VASP then ran HSE06 on three of the defect's structures and on the perfect cell, with the atoms held. Those are the states that were stable in r²SCAN or might become so, and the hybrid hasn't tested any other charge. The valence-band top is the perfect cell's highest level, moved by r²SCAN's step from its k-point to the true top, and the gap of 3.1 eV is HSE06's by our DFT code. The 4f electrons of Nd are held in the core, so any band edge, level or trapping that they would bring is left out.", "As the Fermi level rises through the gap, the defect's charge goes from +1 to 0. (+1/0) lies 1.78 eV above the valence-band top and 1.28 eV below the conduction-band bottom. No negative state was found to be stable in the gap (though the crossing (0/−1) lies only 0.12 eV inside the conduction band).", "Counting from the valence-band top, the study from r²SCAN's energies, in the same gap, has (+1/0) at 2.02 eV; (0/−1) at 2.84 eV.", "At a charge of +1, it has 1 O at 0.99 Å, and one Br atom has moved 1.0 Å towards it. At a charge of 0, with one unpaired electron and 84% of the atoms' spin on one Mo, it has 1 O at 0.98 Å, and one Br atom has moved 0.9 Å towards it.", "Another form of this crystal is 2 meV per atom lower, so this one may be unstable to a distortion that this supercell can't hold."], "on_the_method": {"known_error": "This sort of defect wasn't checked systematically, but donors' levels deeper than 0.1 eV were 0.3 eV from measured ones on average, and anion vacancies' 0.5 eV."}}, "run_times": {"this_property": ["Our DFT code, r²SCAN single point (28 atoms, 24 k-points): 8 s on 16 vCPUs (AMD EPYC).", "Our DFT code, HSE06 single point with band energies (28 atoms, 24 k-points, bands at 3 k-points): 5.3 min on 32 vCPUs (Intel Xeon).", "Our DFT code, r²SCAN single point with band energies (28 atoms, 48 k-points, bands at 4 k-points): 14 s on 16 vCPUs (AMD EPYC).", "Our DFT code, r²SCAN DFPT Γ-point phonons, permittivity and Born charges with their ground state (28 atoms, 36 k-points, 144-point k-mesh for the field's response in a reduced basis): 98 min on 16 vCPUs (AMD EPYC).", "pydefect, finite-size charge corrections, 14 runs: 1 to 3 s each on 4 vCPUs, summing to 29 s.", "Its runs, timed or not, include those on the perfect crystal, and the semilocal search for the defect's structures."]}}